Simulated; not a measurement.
{"formula": "Au7In3", "space_group": "P-3c1", "property": "Bader charges", "method": {"name": "r²SCAN, with Bader's analysis of the density", "program": "our DFT code", "known_error": "In our tests on over 100 crystals, our DFT code's and VASP's mean charges of an element differed by 0.01 e in the median, and by about 0.3 e at most, in perchlorates, where our DFT code's match a calculation with all the electrons."}, "notes": ["Sites are numbered by element in the order of the structure's list, and are given only where an element's atoms differ by 0.05 e or more.", "A Bader charge is not an oxidation state: in a salt it's usually smaller, and in an alloy it also counts how the atoms share the space.", "Our own script averages the atoms' charges, and gives any maximum of the density on a bond between two like atoms of a non-metal or metalloid to those atoms.", "Electrons between the atoms, as in an electride, count as an atom's unless the density has a maximum there.", "The values leave out spin–orbit coupling."], "values": {"mean_charges_e": {"Au": -0.38, "In": 0.88}, "charges_of_unlike_sites_e": {"Au1": -0.35, "Au2": -0.32, "Au3": -0.37, "Au4": -0.42, "Au5": -0.36}, "mean_basin_volumes_Å3": {"Au": 20.3, "In": 16.5}}, "structure": {"cell": {"a": 12.476, "c": 8.543}, "sites": [["Au", "2b", 0, 0, 0], ["Au", "4d", "1/3", "2/3", 0.1708], ["Au", "12g", 0.0074, 0.2259, 0.0802], ["Au", "12g", 0.1016, 0.4338, 0.6325], ["Au", "12g", 0.1272, 0.4564, 0.2956], ["In", "6f", 0.8204, 0, 0.25], ["In", "12g", 0.1469, 0.4831, 0.9636]], "relaxed_in": "r²SCAN", "starting_structure": "a measured one from the Crystallography Open Database"}, "ground_state": {"method": "r²SCAN", "program": "our DFT code", "energy_above_hull_meV_per_atom": 0, "magnetic_order": "none"}, "notes_on_the_results": {"notes": ["The remaining notes are on the crystal's structure and ground state.", "The crystal's relaxation began in space group P-3 with 60 atoms in the primitive cell, and ended within 0.03 Å of the higher symmetry of space group P-3c1."]}, "run_times": {"this_property": ["Our DFT code, r²SCAN single point with Bader charges (60 atoms, 96 k-points): 2.0 min on 16 vCPUs (AMD EPYC)."]}}